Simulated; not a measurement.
{"material": "PdCu₃ on diamond(111)", "family": "contacts to diamond", "design": {"semiconductor": "diamond", "face": "(111)", "contact": "PdCu3", "termination": null}, "name": "PdCu₃ on diamond(111)", "semiconductor": "diamond", "semiconductor_face": "(111)", "contact": "PdCu3", "contact_structure": "relaxed from COD 5910109", "contact_space_group": "Pm-3m", "spin": "none, so any magnetic order is left out", "terminating_element": null, "segregated_element": null, "method": "Periodic cells of alternating semiconductor and contact, each with two interfaces and its own orientation of the contact, which takes the strain. The learned potential PET-MAD chose each cell's endings and arrangement. Our DFT code then relaxed all but the semiconductor's middle in r²SCAN (PAW, 480 eV). A barrier joins r²SCAN's Fermi level to the bulk's HSE06 band edges through the electrostatic potential in that middle, with spin–orbit coupling in the valence edge. It and the interface energy are means of the cell's two interfaces. The interface energy is against the bulk semiconductor and the strained contact, whose strain energy is the learned potential's, at the chemical potentials given, and against the pure element for any added atoms. A relaxation has settled once its forces are under 0.12 eV/Å and the next step promises under 0.03 eV, or once they are under 0.35 eV/Å and two steps have gained under 0.03 eV.", "check_against_measurements": {"summary": "This method failed its comparison with measurements on such contacts. Against published hole barriers of 38 contacts on bare or terminated diamond, it was 0.62 eV off (root mean square), and 0.31 eV too high on average. The difference between two contacts or terminations was 0.66 eV off, which ties with the 0.67 eV of predicting none. Compounds and interface energies are unchecked. That comparison came before terminated faces were made to keep their order, and a rerun of most of those cases was no better. The calculated gap is 5.30 eV, against a measured 5.47 (as quoted by Baumann and Nemanich, Journal of Applied Physics 83, 2072, 1998). So these values are this method's, and aren't known to be a real contact's.", "properties": {}}, "notes": ["every interface is clean and at 0 K; the search lets the outer 3 to 4 Å of each crystal mix, which for a reactive metal can take up most or all of the contact, as that may be only 11 Å thick", "the search is short and can miss the lowest arrangement, and the barriers have no image lowering or band bending", "the k-mesh is shifted to leave out the zone's centre, so states at a band's very edge aren't sampled; a negative barrier means that the Fermi level lies in the band, and its size is rough", "VASP supplied the band edges' small steps from the k-mesh to the true extrema, and the spin–orbit shift"], "electron_barrier_eV": 4.33, "hole_barrier_eV": 0.96, "hse06_band_gap_eV": 5.3, "interface_energy_J_per_m2": 3.81, "values_are": "means over the cells", "cells_without_a_result": 0, "barrier_standard_error_eV": 0.1, "barrier_standard_error_is": "from the 0.14 eV by which such a contact's cells usually scatter", "chemical_potentials_against_the_elements_eV": {"C": 0.0, "Pd": -0.2, "Cu": -0.07}, "cells": [{"contact_face": "(111)", "contact_strains_percent": [-3.1, -3.1], "area_angstrom2": 22.0, "formula": "C80Cu19Pd9", "electron_barrier_eV": 4.32, "hole_barrier_eV": 0.98, "interface_energy_J_per_m2": 3.82, "k_mesh": [6, 6, 1], "largest_force_eV_per_angstrom": 0.317, "relaxation_settled": true, "thickest_mixed_layer_angstrom": 0.0, "contact_atoms": 28, "contact_atoms_over_3.6_angstrom_from_the_semiconductors": 20, "structure_from_the_learned_potential": {"lattice_angstrom": [[5.035, 0.0, 0.0], [-2.518, 4.361, 0.0], [2.437, -1.413, 36.211]], "species": ["Cu", "Cu", "Pd", "Cu", "Pd", "Pd", "Cu", "Cu", "C", "C", "C", "C", "C", "C", "C", "C", "C", "C", "C", "C", "C", "C", "C", "C", "C", "C", "C", "C", "C", "C", "C", "C", "C", "C", "C", "C", "C", "C", "C", "C", "C", "C", "C", "C", "C", "C", "C", "C", "C", "C", "C", "C", "C", "C", "C", "C", "C", "C", "C", "C", "C", "C", "C", "C", "C", "C", "C", "C", "C", "C", "C", "C", "C", "C", "C", "C", "C", "C", "C", "C", "C", "C", "C", "C", "C", "C", "C", "C", "Cu", "Cu", "Pd", "Pd", "Cu", "Pd", "Cu", "Cu", "Cu", "Cu", "Cu", "Pd", "Cu", "Cu", "Cu", "Pd", "Cu", "Cu", "Cu", "Pd"], "cartesian_positions_angstrom": [[2.511, 2.801, -14.826], [0.001, 2.802, -14.825], [3.775, 0.602, -14.813], [1.256, 0.619, -14.755], [1.256, 2.174, -12.629], [3.773, 2.193, -12.589], [0.005, 4.359, -12.549], [2.503, 4.359, -12.547], [-0.006, 4.348, -10.509], [2.516, 4.352, -10.506], [1.258, 2.177, -10.502], [3.775, 2.18, -10.491], [1.257, 0.723, -10.051], [3.771, 0.719, -10.055], [0.002, 2.9, -10.038], [2.515, 2.901, -10.04], [-0.006, 2.91, -8.46], [1.255, 0.724, -8.466], [2.514, 2.908, -8.464], [3.772, 0.722, -8.469], [2.514, 1.455, -7.97], [-0.006, 1.454, -7.968], [1.255, 3.634, -7.96], [-1.263, 3.636, -7.96], [1.255, 3.634, -6.416], [-1.264, 3.631, -6.418], [-0.003, 1.453, -6.417], [2.516, 1.45, -6.418], [2.515, 4.356, -5.905], [3.773, 2.179, -5.907], [-0.003, 4.355, -5.908], [1.258, 2.181, -5.911], [-1.258, 2.181, -4.368], [1.259, 2.174, -4.369], [2.516, 4.362, -4.364], [2.519, -0.001, -4.369], [1.261, 0.72, -3.854], [0.002, 2.906, -3.853], [3.775, 0.726, -3.855], [2.515, 2.907, -3.855], [1.259, 0.727, -2.313], [0.0, 2.907, -2.313], [3.777, 0.727, -2.313], [2.518, 2.907, -2.313], [2.518, 1.454, -1.799], [1.259, 3.634, -1.799], [0.0, 1.454, -1.799], [-1.259, 3.634, -1.799], [2.518, 1.454, -0.257], [1.259, 3.634, -0.257], [0.0, 1.454, -0.257], [-1.259, 3.634, -0.257], [-1.259, 2.18, 0.257], [-2.518, 4.361, 0.257], [1.259, 2.18, 0.257], [0.0, 4.361, 0.257], [-1.259, 2.18, 1.799], [-2.518, 4.361, 1.799], [1.259, 2.18, 1.799], [0.0, 4.361, 1.799], [0.0, 2.907, 2.313], [1.259, 0.727, 2.313], [2.518, 2.907, 2.313], [3.777, 0.727, 2.313], [-0.004, 2.907, 3.852], [1.255, 0.729, 3.859], [2.518, 2.909, 3.859], [3.773, 0.731, 3.857], [2.512, 1.454, 4.367], [-0.002, 1.455, 4.367], [-1.259, 3.636, 4.369], [1.256, 3.637, 4.372], [2.516, 1.455, 5.916], [-0.002, 1.455, 5.911], [-1.258, 3.633, 5.909], [1.256, 3.63, 5.912], [-0.001, 4.355, 6.417], [-2.516, 4.356, 6.412], [3.779, 2.178, 6.414], [1.256, 2.177, 6.418], [-2.518, 4.353, 7.996], [3.779, 2.178, 7.995], [0.004, 4.356, 8.003], [1.257, 2.175, 8.007], [2.518, 2.904, 8.451], [3.776, 0.726, 8.458], [-0.006, 2.909, 8.469], [1.257, 0.72, 8.466], [0.002, 2.901, 10.508], [1.253, 0.735, 10.507], [2.528, 2.914, 10.547], [3.773, 0.725, 10.587], [-0.091, 4.307, 12.714], [1.154, 2.118, 12.772], [3.69, 2.124, 12.784], [2.426, 4.312, 12.784], [-0.082, 1.403, 14.941], [1.179, 3.586, 14.922], [2.438, 1.404, 14.924], [-1.333, 3.588, 14.921], [2.435, 2.855, 17.08], [1.178, 0.676, 17.089], [-0.082, 2.856, 17.086], [3.694, 0.673, 17.086], [-0.082, 4.309, 19.247], [3.695, 2.128, 19.228], [2.435, 4.31, 19.246], [1.178, 2.135, 19.25]]}, "structure_relaxed_in_r2scan": {"lattice_angstrom": [[5.035, 0.0, 0.0], [-2.518, 4.361, 0.0], [2.477, -1.442, 36.258]], "species": ["Cu", "Cu", "Pd", "Cu", "Pd", "Pd", "Cu", "Cu", "C", "C", "C", "C", "C", "C", "C", "C", "C", "C", "C", "C", "C", "C", "C", "C", "C", "C", "C", "C", "C", "C", "C", "C", "C", "C", "C", "C", "C", "C", "C", "C", "C", "C", "C", "C", "C", "C", "C", "C", "C", "C", "C", "C", "C", "C", "C", "C", "C", "C", "C", "C", "C", "C", "C", "C", "C", "C", "C", "C", "C", "C", "C", "C", "C", "C", "C", "C", "C", "C", "C", "C", "C", "C", "C", "C", "C", "C", "C", "C", "Cu", "Cu", "Pd", "Pd", "Cu", "Pd", "Cu", "Cu", "Cu", "Cu", "Cu", "Pd", "Cu", "Cu", "Cu", "Pd", "Cu", "Cu", "Cu", "Pd"], "cartesian_positions_angstrom": [[2.513, 2.821, -14.874], [0.014, 2.82, -14.878], [3.783, 0.63, -14.817], [1.266, 0.646, -14.801], [1.257, 2.206, -12.615], [3.775, 2.222, -12.582], [0.001, 4.384, -12.572], [2.509, 4.383, -12.569], [-0.001, 4.367, -10.537], [2.511, 4.365, -10.533], [1.255, 2.185, -10.526], [3.773, 2.188, -10.514], [1.255, 0.723, -10.073], [3.773, 0.729, -10.076], [-0.002, 2.916, -10.049], [2.512, 2.913, -10.049], [0.003, 2.907, -8.48], [1.265, 0.728, -8.482], [2.518, 2.906, -8.478], [3.781, 0.73, -8.482], [2.524, 1.454, -7.972], [0.004, 1.456, -7.977], [1.26, 3.639, -7.968], [-1.257, 3.635, -7.973], [1.264, 3.64, -6.418], [-1.254, 3.632, -6.425], [0.006, 1.456, -6.429], [2.524, 1.451, -6.425], [2.524, 4.367, -5.91], [3.782, 2.176, -5.908], [0.003, 4.363, -5.912], [1.267, 2.181, -5.916], [-1.256, 2.178, -4.365], [1.264, 2.18, -4.37], [2.521, 4.364, -4.368], [2.524, 0.005, -4.372], [1.263, 0.727, -3.852], [0.003, 2.909, -3.859], [3.783, 0.728, -3.852], [2.523, 2.91, -3.859], [1.259, 0.727, -2.313], [0.0, 2.907, -2.313], [3.777, 0.727, -2.313], [2.518, 2.907, -2.313], [2.518, 1.454, -1.799], [1.259, 3.634, -1.799], [0.0, 1.454, -1.799], [-1.259, 3.634, -1.799], [2.518, 1.454, -0.257], [1.259, 3.634, -0.257], [0.0, 1.454, -0.257], [-1.259, 3.634, -0.257], [-1.259, 2.18, 0.257], [-2.518, 4.361, 0.257], [1.259, 2.18, 0.257], [0.0, 4.361, 0.257], [-1.259, 2.18, 1.799], [-2.518, 4.361, 1.799], [1.259, 2.18, 1.799], [0.0, 4.361, 1.799], [0.0, 2.907, 2.313], [1.259, 0.727, 2.313], [2.518, 2.907, 2.313], [3.777, 0.727, 2.313], [0.008, 2.92, 3.857], [1.267, 0.727, 3.86], [2.521, 2.914, 3.858], [3.783, 0.735, 3.859], [2.52, 1.46, 4.372], [0.012, 1.463, 4.364], [-1.255, 3.638, 4.378], [1.265, 3.643, 4.374], [2.523, 1.452, 5.922], [0.01, 1.456, 5.908], [-1.25, 3.631, 5.919], [1.261, 3.639, 5.912], [0.008, 4.357, 6.424], [-2.514, 4.36, 6.419], [3.786, 2.176, 6.425], [1.266, 2.188, 6.417], [-2.507, 4.362, 7.988], [3.791, 2.184, 7.995], [0.005, 4.353, 8.011], [1.27, 2.182, 8.013], [2.531, 2.914, 8.45], [3.788, 0.725, 8.454], [0.015, 2.905, 8.471], [1.269, 0.726, 8.464], [0.03, 2.914, 10.5], [1.284, 0.742, 10.501], [2.561, 2.931, 10.513], [3.805, 0.742, 10.546], [-0.076, 4.327, 12.731], [1.17, 2.138, 12.746], [3.701, 2.133, 12.806], [2.433, 4.33, 12.809], [-0.055, 1.415, 14.939], [1.199, 3.594, 14.92], [2.459, 1.413, 14.919], [-1.312, 3.596, 14.932], [2.46, 2.859, 17.086], [1.203, 0.678, 17.102], [-0.056, 2.86, 17.094], [3.719, 0.678, 17.094], [-0.049, 4.309, 19.267], [3.726, 2.133, 19.248], [2.467, 4.31, 19.27], [1.209, 2.135, 19.257]]}}, {"contact_face": "(111)", "contact_strains_percent": [-3.1, -3.1], "area_angstrom2": 22.0, "formula": "C72Cu20Pd8", "electron_barrier_eV": 4.35, "hole_barrier_eV": 0.95, "interface_energy_J_per_m2": 3.79, "k_mesh": [6, 6, 1], "largest_force_eV_per_angstrom": 0.236, "relaxation_settled": true, "thickest_mixed_layer_angstrom": 0.0, "contact_atoms": 28, "contact_atoms_over_3.6_angstrom_from_the_semiconductors": 20, "structure_from_the_learned_potential": {"lattice_angstrom": [[5.035, 0.0, 0.0], [-2.518, 4.361, 0.0], [-1.174, -2.133, 34.094]], "species": ["Cu", "Cu", "Pd", "Cu", "Pd", "Pd", "Cu", "Cu", "C", "C", "C", "C", "C", "C", "C", "C", "C", "C", "C", "C", "C", "C", "C", "C", "C", "C", "C", "C", "C", "C", "C", "C", "C", "C", "C", "C", "C", "C", "C", "C", "C", "C", "C", "C", "C", "C", "C", "C", "C", "C", "C", "C", "C", "C", "C", "C", "C", "C", "C", "C", "C", "C", "C", "C", "C", "C", "C", "C", "C", "C", "C", "C", "C", "C", "C", "C", "C", "C", "C", "C", "Cu", "Cu", "Cu", "Pd", "Pd", "Cu", "Cu", "Cu", "Cu", "Cu", "Cu", "Pd", "Cu", "Cu", "Cu", "Pd", "Cu", "Cu", "Cu", "Pd"], "cartesian_positions_angstrom": [[1.156, 2.136, -12.776], [-0.097, 4.308, -12.775], [2.402, 4.303, -12.767], [3.674, 2.13, -12.705], [-0.018, 2.904, -10.579], [1.26, 0.735, -10.538], [3.769, 0.72, -10.498], [2.5, 2.919, -10.499], [3.77, 0.734, -8.457], [2.513, 2.91, -8.46], [-0.008, 2.912, -8.451], [1.257, 0.732, -8.443], [1.254, 3.64, -8.006], [-1.267, 3.638, -7.998], [-0.004, 1.459, -7.999], [2.513, 1.461, -7.998], [1.255, 3.638, -6.417], [-1.265, 3.636, -6.417], [-0.005, 1.456, -6.417], [2.514, 1.456, -6.416], [2.511, 0.002, -5.914], [-1.264, 2.183, -5.912], [1.255, 2.184, -5.911], [5.032, 0.004, -5.912], [3.775, 2.185, -4.366], [2.517, 0.003, -4.368], [5.034, 0.006, -4.366], [1.257, 2.188, -4.364], [1.258, 0.733, -3.857], [-0.002, 2.912, -3.855], [3.774, 0.731, -3.856], [2.516, 2.914, -3.856], [1.259, 0.727, -2.313], [0.0, 2.907, -2.313], [3.777, 0.727, -2.313], [2.518, 2.907, -2.313], [2.518, 1.454, -1.799], [1.259, 3.634, -1.799], [0.0, 1.454, -1.799], [-1.259, 3.634, -1.799], [2.518, 1.454, -0.257], [1.259, 3.634, -0.257], [0.0, 1.454, -0.257], [-1.259, 3.634, -0.257], [-1.259, 2.18, 0.257], [-2.518, 4.361, 0.257], [1.259, 2.18, 0.257], [0.0, 4.361, 0.257], [-1.259, 2.18, 1.799], [-2.518, 4.361, 1.799], [1.259, 2.18, 1.799], [0.0, 4.361, 1.799], [0.0, 2.907, 2.313], [1.259, 0.727, 2.313], [2.518, 2.907, 2.313], [3.777, 0.727, 2.313], [-0.006, 2.909, 3.859], [1.254, 0.724, 3.86], [2.511, 2.909, 3.852], [3.773, 0.725, 3.854], [-1.268, 3.631, 4.375], [1.257, 3.635, 4.367], [-0.005, 1.453, 4.373], [2.517, 1.456, 4.369], [-1.26, 3.633, 5.918], [-0.003, 1.45, 5.919], [1.261, 3.634, 5.915], [2.52, 1.453, 5.919], [-1.258, 2.182, 6.422], [-2.515, 4.357, 6.419], [1.256, 2.18, 6.418], [-0.002, 4.356, 6.416], [2.514, 4.36, 8.002], [-1.258, 2.178, 8.005], [0.003, 4.36, 7.999], [1.257, 2.18, 8.007], [3.774, 0.724, 8.449], [1.257, 0.723, 8.462], [2.516, 2.905, 8.464], [-0.002, 2.906, 8.465], [1.253, 0.728, 10.499], [2.508, 2.904, 10.499], [-0.006, 2.905, 10.499], [3.771, 0.726, 10.571], [-1.262, 3.629, 12.668], [1.255, 3.622, 12.698], [2.505, 1.454, 12.7], [0.002, 1.452, 12.7], [5.031, -0.002, 14.852], [3.771, 2.18, 14.853], [2.51, -0.003, 14.852], [1.255, 2.179, 14.869], [-0.008, 2.909, 17.018], [1.254, 0.725, 17.019], [2.514, 2.908, 17.024], [3.771, 0.726, 17.011], [2.514, 1.456, 19.176], [1.255, 3.639, 19.176], [-0.007, 1.455, 19.159], [-1.257, 3.64, 19.186]]}, "structure_relaxed_in_r2scan": {"lattice_angstrom": [[5.035, 0.0, 0.0], [-2.518, 4.361, 0.0], [-1.186, -2.12, 34.1]], "species": ["Cu", "Cu", "Pd", "Cu", "Pd", "Pd", "Cu", "Cu", "C", "C", "C", "C", "C", "C", "C", "C", "C", "C", "C", "C", "C", "C", "C", "C", "C", "C", "C", "C", "C", "C", "C", "C", "C", "C", "C", "C", "C", "C", "C", "C", "C", "C", "C", "C", "C", "C", "C", "C", "C", "C", "C", "C", "C", "C", "C", "C", "C", "C", "C", "C", "C", "C", "C", "C", "C", "C", "C", "C", "C", "C", "C", "C", "C", "C", "C", "C", "C", "C", "C", "C", "Cu", "Cu", "Cu", "Pd", "Pd", "Cu", "Cu", "Cu", "Cu", "Cu", "Cu", "Pd", "Cu", "Cu", "Cu", "Pd", "Cu", "Cu", "Cu", "Pd"], "cartesian_positions_angstrom": [[1.137, 2.14, -12.804], [-0.112, 4.308, -12.799], [2.39, 4.309, -12.752], [3.663, 2.137, -12.739], [-0.036, 2.905, -10.555], [1.237, 0.732, -10.515], [3.748, 0.729, -10.506], [2.486, 2.914, -10.507], [3.76, 0.743, -8.469], [2.495, 2.92, -8.471], [-0.017, 2.924, -8.462], [1.247, 0.74, -8.453], [1.243, 3.653, -8.007], [-1.281, 3.645, -7.997], [-0.014, 1.468, -7.997], [2.505, 1.471, -8.002], [1.256, 3.642, -6.422], [-1.264, 3.639, -6.419], [-0.0, 1.465, -6.419], [2.514, 1.46, -6.42], [2.514, 0.005, -5.917], [-1.262, 2.186, -5.912], [1.258, 2.192, -5.91], [5.031, 0.01, -5.918], [3.782, 2.187, -4.368], [2.522, 0.009, -4.37], [5.042, 0.011, -4.371], [1.265, 2.19, -4.362], [1.264, 0.735, -3.854], [0.002, 2.917, -3.857], [3.78, 0.734, -3.857], [2.527, 2.918, -3.857], [1.259, 0.727, -2.313], [0.0, 2.907, -2.313], [3.777, 0.727, -2.313], [2.518, 2.907, -2.313], [2.518, 1.454, -1.799], [1.259, 3.634, -1.799], [0.0, 1.454, -1.799], [-1.259, 3.634, -1.799], [2.518, 1.454, -0.257], [1.259, 3.634, -0.257], [0.0, 1.454, -0.257], [-1.259, 3.634, -0.257], [-1.259, 2.18, 0.257], [-2.518, 4.361, 0.257], [1.259, 2.18, 0.257], [0.0, 4.361, 0.257], [-1.259, 2.18, 1.799], [-2.518, 4.361, 1.799], [1.259, 2.18, 1.799], [0.0, 4.361, 1.799], [0.0, 2.907, 2.313], [1.259, 0.727, 2.313], [2.518, 2.907, 2.313], [3.777, 0.727, 2.313], [-0.004, 2.911, 3.856], [1.26, 0.724, 3.858], [2.516, 2.91, 3.857], [3.776, 0.726, 3.854], [-1.261, 3.633, 4.37], [1.257, 3.635, 4.368], [0.001, 1.456, 4.37], [2.519, 1.455, 4.365], [-1.259, 3.638, 5.914], [-0.006, 1.455, 5.919], [1.258, 3.634, 5.916], [2.512, 1.458, 5.911], [-1.266, 2.184, 6.416], [-2.518, 4.36, 6.414], [1.254, 2.181, 6.423], [-0.001, 4.365, 6.416], [2.52, 4.364, 7.991], [-1.255, 2.189, 7.993], [-0.0, 4.364, 7.994], [1.259, 2.182, 8.012], [3.778, 0.731, 8.438], [1.257, 0.73, 8.463], [2.516, 2.91, 8.461], [0.004, 2.91, 8.466], [1.251, 0.733, 10.489], [2.507, 2.911, 10.489], [-0.01, 2.914, 10.485], [3.768, 0.732, 10.506], [-1.267, 3.637, 12.653], [1.25, 3.636, 12.69], [2.509, 1.456, 12.691], [-0.007, 1.458, 12.689], [5.022, 0.008, 14.832], [3.764, 2.188, 14.834], [2.504, 0.007, 14.833], [1.245, 2.188, 14.849], [-0.013, 2.918, 17.005], [1.248, 0.735, 17.004], [2.506, 2.917, 17.009], [3.763, 0.735, 17.002], [2.502, 1.467, 19.182], [1.24, 3.648, 19.177], [-0.017, 1.468, 19.159], [-1.272, 3.651, 19.168]]}}], "notes_on_the_results": {"notes": ["the chemical potentials given are in the middle of the range that the two crystals allow; the search could add or remove atoms at those, as if from a reservoir, and the interface energy includes what that gained; had the two crystals been their only source, with pure elements left over, the same cells would give about 4.0 J/m², or less if those elements reacted in turn"]}, "run_times": ["structure search with the learned potential PET-MAD, 2 runs (100 to 108 atoms): 676 to 681 s each on 16 vCPUs (AMD EPYC).", "r²SCAN relaxation in our DFT code, 2 runs (100 to 108 atoms): 152 to 196 s each on 16 vCPUs (AMD EPYC).", "r²SCAN single point in our DFT code (108 atoms): 310 s on 16 vCPUs (Intel Xeon).", "r²SCAN single point in our DFT code (100 atoms): 81 s on 16 vCPUs (AMD EPYC)."]}